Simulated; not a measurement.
{"formula": "Ca2Zn3AlGe4", "space_group": "P-4m2", "property": "Bader charges", "method": {"name": "r²SCAN, with Bader's analysis of the density", "program": "our DFT code", "known_error": "In our tests on over 100 crystals, our DFT code's and VASP's mean charges of an element differed by 0.01 e in the median, and by about 0.3 e at most, in perchlorates, where our DFT code's match a calculation with all the electrons."}, "notes": ["Sites are numbered by element in the order of the structure's list, and are given only where an element's atoms differ by 0.05 e or more.", "A Bader charge is not an oxidation state: in a salt it's usually smaller, and in an alloy it also counts how the atoms share the space.", "Our own script averages the atoms' charges, and gives any maximum of the density on a bond between two like atoms of a non-metal or metalloid to those atoms.", "Electrons between the atoms, as in an electride, count as an atom's unless the density has a maximum there."], "values": {"mean_charges_e": {"Ca": 1.42, "Zn": 0.04, "Al": 1.54, "Ge": -1.12}, "charges_of_unlike_sites_e": {"Zn1": 0.12, "Zn2": 0.0, "Ge1": -0.63, "Ge2": -0.62, "Ge3": -1.62}, "mean_basin_volumes_Å3": {"Ca": 14.7, "Zn": 16.6, "Al": 10.6, "Ge": 26.4}}, "structure": {"cell": {"a": 4.328, "c": 10.417}, "sites": [["Ca", "2g", 0, 0.5, 0.262], ["Zn", "1a", 0, 0, 0], ["Zn", "2g", 0, 0.5, 0.6306], ["Al", "1b", 0.5, 0.5, 0], ["Ge", "1c", 0.5, 0.5, 0.5], ["Ge", "1d", 0, 0, 0.5], ["Ge", "2g", 0, 0.5, 0.8639]], "relaxed_in": "r²SCAN", "starting_structure": "a calculated one from the Alexandria database"}, "ground_state": {"method": "r²SCAN", "program": "our DFT code", "energy_above_hull_meV_per_atom": 59, "magnetic_order": "none"}, "run_times": {"this_property": ["Our DFT code, r²SCAN single point with Bader charges (10 atoms, 432 k-points): 34 s on 4 vCPUs (AMD EPYC)."]}}